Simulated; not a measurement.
{"formula": "MnS", "space_group": "P6_3mc", "property": "relaxed structure and formation energy", "method": {"name": "r²SCAN", "program": "dft", "known_error": "On compounds other than oxides and halides in our tests, it missed measured formation enthalpies by 0.06 eV per atom and volumes by 1.6% on average. Its competing phases and elements may have used any of our builds. Put on one zero, their energies agreed within 0.13 meV per atom in nine of ten, but about one magnetic run in fifty ended in another state."}, "notes": ["A learned potential took the relaxation's first steps, and DFT finished it. No distortion of lower symmetry was looked for, except any that an order of spins or orbitals brings, so the crystal may be unstable against one.", "The hull is built from a list of measured and predicted phases of these elements, in the same method. Most of those were relaxed by a learned potential and then loosely by DFT, which in a few left the potential's cell as it was.", "In our tests the cohesive energies of 22 transition metals missed by 0.4 eV per atom on average, and a compound carries its elements' errors in proportion.", "The formation energy is relative to antiferromagnetic δ-Mn (lower in r²SCAN than its usual form) and orthorhombic S₈.", "Its gap is called direct or indirect in the zone of the magnetic cell, which is 4 times as large as the crystal's primitive cell and folds its bands.", "r²SCAN can choose the wrong magnetic order, or give one to a crystal that really has none."], "caution": "Some of these results are doubtful; see the notes after them.", "values": {"formation_energy_eV_per_atom": -1.117, "energy_above_hull_meV_per_atom": 0, "cohesive_energy_eV_per_atom": 4.21, "band_gap_eV": 2.5, "gap_is_direct": false, "least_direct_gap_eV": 2.53, "density_g_per_cm3": 3.38, "volume_Å3_per_atom": 21.38, "magnetic_order": "antiferromagnetic", "kind_of_order_is_decided_in_this_method": true, "net_moment_μB_per_formula_unit": 0.0, "dimensions_of_bonding": 3, "is_polar": true, "nearest_neighbours_Å": {"Mn–S": 2.4}, "neighbours": {"Mn": "4 S (3 at 2.40 and 1 at 2.41 Å) [MnS₄ tetrahedron]", "S": "4 Mn (3 at 2.40 and 1 at 2.41 Å)"}, "shortest_distances_of_other_pairs_Å": {"Mn–Mn": 3.92}, "lowest_mixture_of_other_formulas": [{"formula": "Mn17S18", "space_group": "R-3m", "share_of_atoms": 0.972, "formation_energy_eV_per_atom": -1.05, "structure_is_by_analogy": true}, {"formula": "Mn", "share_of_atoms": 0.028}], "energy_above_that_mixture_meV_per_atom": -96}, "measured": ["The measured magnetic order is antiferromagnetic, at low temperature (quoted by Capetti et al., Beilstein Journal of Nanotechnology, 2015).", "The measured Néel temperature is about 80 K (quoted by Capetti et al., Beilstein Journal of Nanotechnology, 2015).", "A real order can be non-collinear, or repeat over a longer distance than any of the few arrangements that are calculated.", "Measured on MnS (phase not stated): cohesive energy 185 kcal/mol, or 4.01 eV per atom (four-coordinate structure).", "Measured on MnS (Fm-3m): cohesive energy 773.7 kJ/mol (298.15 K, atomisation enthalpy at 298 K).", "Measured on MnS (Fm-3m): cohesive energy 185 kcal/mol, or 4.01 eV per atom (six-coordinate structure).", "Measured: density 3.248 g/cm³ (wurtzite).", "Measured on MnS (amorphous): formation enthalpy -213.8 kJ/mol (298.15 K, precipitated, pink).", "Measured on MnS (α, Fm-3m): formation enthalpy -51.2 kcal/mol (298 K).", "Measured on MnS (amorphous): formation enthalpy -51.1 kcal/mol (298 K, precipitated, pink).", "Measured on MnS (F-43m): volume 21.95 Å³/atom (diffraction)."], "structure": {"cell": {"a": 3.92, "c": 6.426}, "sites": [["Mn", "2b", "1/3", "2/3", 0], ["S", "2b", "1/3", "2/3", 0.3744]], "relaxed_in": "r²SCAN", "before_relaxation": {"source": "a calculated one from the Materials Project", "space_group": "P6_3mc", "cell": {"a": 3.954, "c": 6.343}, "sites": [["Mn", "2b", "1/3", "2/3", 0], ["S", "2b", "1/3", "2/3", 0.3727]]}}, "notes_on_the_results": {"notes": ["Through its 4 S, Mn shares corners with 12 Mn (Mn–S–Mn 109 to 110°).", "Another structure of this formula, a measured one (COD 9008854) in space group F-43m, lies 4 meV per atom below the crystal, which counts as a tie, and has nearly the same volume.", "Another structure of this formula, a measured one (COD 9008675) in space group Fm-3m, lies 41 meV per atom above the crystal.", "The relaxed crystal is itself among the listed phases, one from the Materials Project, and the Materials Project or the COD lists a sample in its space group.", "This formula's usual form at room temperature is the measured one in space group Fm-3m, though that isn't the lowest in this calculation.", "In its magnetic order, a distortion strains the crystal by up to 0.3%, which is averaged out in the structure that is given.", "Without a U, the gap in r²SCAN of a compound with moments on an open d shell can be several times too narrow."]}, "run_times": {"relaxation_and_ground_state": ["r²SCAN single point, 13 runs (spin-polarised): from 7 s (4 atoms, 144 k-points) to 29 s (16 atoms, 80 k-points, light settings) on 4 vCPUs (AMD EPYC), summing to 2.4 min.", "r²SCAN single point, 5 runs (spin-polarised): from 8 s (16 atoms, 80 k-points, light settings) to 20 s (16 atoms, 216 k-points) on 16 vCPUs (AMD EPYC), summing to 60 s.", "r²SCAN relaxation, 2 runs (spin-polarised, 5 steps): 13 s (4 atoms, 320 k-points) and 14 s (8 atoms, 54 k-points) on 4 vCPUs (AMD EPYC).", "r²SCAN relaxation (16 atoms, 36 k-points, spin-polarised, 5 steps): 11 s on 16 vCPUs (AMD EPYC).", "r²SCAN single point with band energies, 3 runs (16 atoms, 216 k-points, spin-polarised): from 21 s (bands at 7 k-points) to 35 s (bands at 57 k-points) on 16 vCPUs (AMD EPYC), summing to 79 s.", "Together these used 51 vCPU-minutes."]}}